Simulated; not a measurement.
{"formula": "ScAl7N8", "space_group": "Cm", "property": "point defect", "of": {"defect": "interstitial H"}, "method": {"name": "DD-RSH-CAM supercell at one k-point, with the atoms relaxed from where r²SCAN left them after a search in PBEsol, and corrected for its size, with r²SCAN's changes of energy in a larger supercell of 128 atoms", "program": "VASP 6.6.1, with our DFT code for the band gap and the permittivities, and pydefect 0.10.1 for the correction", "known_error": "Hydrogen's levels were 0.13 eV from measured ones on average in eight semiconductors, though in wide gaps it came out deep where a shallow state is also seen; those tests had no larger supercell and no relaxation in the hybrid."}, "notes": ["Charges from +1 to −1 were calculated, in a supercell of 64 atoms whose images lie 9.8 Å apart. There, at one mean-value k-point, away from Γ, VASP relaxed 33 defect structures with PBEsol, and then, with r²SCAN, the best at each charge that the defect held. A relaxation stops, often at its first step in the second functional, once it is predicted to gain under 4 meV more in the first or 8 meV in the second, and that gain is counted. One that runs out of steps may have up to 50 meV left. The size correction (after Kumagai and Oba) uses a static permittivity of 8.4 to 10.0 by axis.", "Only its likeliest places were calculated, so a lower one may have been missed. Only the nearest neighbours are listed, so longer bonds may be left out.", "The remaining notes are on the crystal's structure and ground state.", "The gap in r²SCAN is typically 20 to 30% too narrow, by our tests."], "structure": {"cell": {"a": 10.037, "b": 6.321, "c": 7.426, "beta": 132.42}, "sites": [["Sc", "2a", 0, 0, 0], ["Al", "2a", 0.0914, 0, 0.6677], ["Al", "2a", 0.5068, 0, 0.0055], ["Al", "2a", 0.5827, 0, 0.6645], ["Al", "4b", 0.2544, 0.253, 0.5017], ["Al", "4b", 0.3413, 0.2476, 0.1728], ["N", "2a", 0.2063, 0, 1.0004], ["N", "2a", 0.2828, 0, 0.6683], ["N", "2a", 0.7004, 0, 0.0034], ["N", "2a", 0.762, 0, 0.6476], ["N", "4b", 0.0329, 0.2643, 0.1804], ["N", "4b", 0.4455, 0.2523, 0.5033]], "relaxed_in": "r²SCAN", "starting_structure": "an ordered model of a disordered alloy, made by putting other elements into a structure from the Materials Project or the Crystallography Open Database and relaxing it with the learned potential PET-OMat"}, "values": {"host_band_gap_eV": 6.07, "stable_charges": [1, -1], "transition_levels": [{"charges": "+1/-1", "above_valence_band_eV": 3.95, "below_conduction_band_eV": 2.11}]}, "ground_state": {"method": "r²SCAN", "program": "our DFT code", "energy_above_hull_meV_per_atom": 84, "magnetic_order": "none"}, "notes_on_the_results": {"notes": ["VASP then relaxed the perfect cell and three of the defect's structures in DD-RSH-CAM, on the same lattice. The perfect cell's atoms hardly moved. The valence-band top is the perfect cell's highest level, moved by r²SCAN's step from its k-point to the true top. The gap of 6.07 eV is DD-RSH-CAM's by our DFT code on r²SCAN's structure, plus the 0.01 eV by which relaxing widened it at the cell's k-point. DD-RSH-CAM's share of exact exchange falls from 100% at short range to 22% at long range, which is the inverse of the crystal's electronic permittivity, and is half way between at 0.3 Å.", "With r²SCAN, VASP also relaxed the states that are stable or nearly so in a larger supercell, of 128 atoms whose images lie 11.9 Å apart, and corrected them likewise. That changed their energies by −0.01 eV at +1, 0.00 eV at 0 and +0.01 eV at −1. DD-RSH-CAM wasn't run in that cell, and its energies at those charges are given the same changes.", "As the Fermi level rises through the gap, the defect's charge goes from +1 to −1. (+1/−1) lies 3.95 eV above the valence-band top and 2.11 eV below the conduction-band bottom. It takes more than one electron at once (negative U), and there the charge 0 lies 1.34 eV higher.", "Counting from the valence-band top, the study from r²SCAN's energies, in HSE06's gap of 5.3 eV, has (+1/−1) at 3.35 eV. That puts (+1/−1) 2.00 eV below HSE06's conduction-band bottom.", "At a charge of +1, it has 1 N at 1.03 Å. At a charge of −1, it has 2 Al at 1.76 to 1.79 Å and 1 Sc at 1.86 Å.", "The defect's own relaxation in DD-RSH-CAM gained 0.02 eV at +1, 0.01 eV at 0 and 0.00 eV at −1.", "From H₂ gas at 1000 K and 1 bar, whatever else that would form, H⁺ costs −1.79 eV with the Fermi level at the valence-band top."]}, "run_times": {"this_property": ["Our DFT code, r²SCAN DFPT permittivity and Born charges with their ground state (16 atoms, 63 k-points, 63-point k-mesh for the density and further k-points of its own for the field's response): 28 s on 4 vCPUs (Intel Xeon 6975P-C).", "Our DFT code, RPA@r²SCAN dielectric matrix at one q-point with its ground state (16 atoms, 4 k-points, 725 empty bands, 150 eV screening cutoff): 11 s on 16 vCPUs (AMD EPYC).", "Our DFT code, DD-RSH-CAM single point (16 atoms, 32 k-points): 19 s on 16 vCPUs (AMD EPYC).", "Our DFT code, DD-RSH-CAM's screened stand-in single point with band energies (16 atoms, 32 k-points, bands at 3 k-points): 42 s on 16 vCPUs (AMD EPYC).", "Our DFT code, r²SCAN single point (16 atoms, 63 k-points): 8 s on 4 vCPUs (AMD EPYC).", "Our DFT code, HSE06 single point with band energies (16 atoms, 32 k-points, bands at 3 k-points): 47 s on 16 vCPUs (AMD EPYC).", "Our DFT code, r²SCAN single point with band energies (16 atoms, 108 k-points, bands at 4 k-points): 12 s on 4 vCPUs (AMD EPYC).", "Our DFT code, r²SCAN DFPT Γ-point phonons, permittivity and Born charges with their ground state (16 atoms, 63 k-points, 63-point k-mesh for the density and further k-points of its own for the field's response): 95 s on 16 vCPUs (Intel Xeon).", "pydefect, finite-size charge corrections, 37 runs: 2 to 3 s each on 4 vCPUs, summing to 79 s.", "Its runs, timed or not, include those on the perfect crystal, and the semilocal search for the defect's structures."]}}